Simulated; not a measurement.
{"formula": "MgAl2S4", "space_group": "I-4", "property": "refractive index and optical absorption", "method": {"name": "r²SCAN by independent particles, moved to HSE06's gap, without excitons, local fields, phonons or spin–orbit coupling", "program": "dft", "known_error": "In our tests on 54 crystals with direct gaps over 1.2 eV, it missed the refractive index measured below the gap by 3% on average, while Abbe numbers were about a quarter too high, and absorption near the edge was often only half the measured."}, "notes": ["The remaining notes are on the crystal's structure and ground state.", "The gap in r²SCAN is typically 20 to 30% too narrow, by our tests."], "structure": {"cell": {"a": 5.525, "c": 10.157}, "sites": [["Mg", "2a", 0, 0, 0], ["Al", "2b", 0, 0, 0.5], ["Al", "2c", 0, 0.5, 0.25], ["S", "8g", 0.2275, 0.242, 0.3696]], "relaxed_in": "r²SCAN", "starting_structure": "a calculated one from the Open Quantum Materials Database"}, "values": {"refractive_index_at_long_wavelengths": 2.07, "electronic_permittivity": 4.28, "refractive_index_at_589_nm": 2.13, "birefringence_at_long_wavelengths": 0.006, "birefringence_at_589_nm": 0.009, "abbe_number": 26, "onset_of_direct_absorption_at_1_per_μm_eV": 4.97, "onset_above_band_gap_eV": 0.52, "onset_of_direct_absorption_at_10_per_μm_eV": 5.44, "direct_absorption_at_589_nm_per_μm": 0, "efficiency_of_an_ideal_solar_cell_0.5_μm_thick_by_direct_absorption_percent": 0.0}, "ground_state": {"method": "r²SCAN", "program": "dft", "energy_above_hull_meV_per_atom": 7, "magnetic_order": "none"}, "notes_on_the_results": {"notes": ["Every transition is moved up by 0.57 eV, which makes the least direct gap 4.52 eV, as in HSE06. The band gap in HSE06 is 4.44 eV, and without phonons nothing is absorbed between the two.", "The transition across r²SCAN's least direct gap, at Γ, is forbidden or nearly so: its Kane energy 2|p|²/m is under 0.01 eV. The first transition at that point whose mean Kane energy is 1 eV or more lies 0.49 eV higher.", "Direct absorption that is under 1 per μm, but can still matter in a thick piece, begins at the least direct gap of 4.52 eV.", "The polarisations' onsets lie close together: their spread, from where one reaches 1 per μm to where all do, is 0.07 eV.", "Up to 12 eV, the mean ε₂, smoothed by 0.1 eV, has a peak of 11 at 7.4 eV.", "The onsets share the error of HSE06's gap. In our tests on crystals other than halides to which it gave 4 to 6 eV, HSE06 missed 14 measured band gaps by 0.4 eV on average, nearly always too narrow, and 28 edges of absorption by as much, either way.", "The remaining notes are on the crystal's structure and ground state.", "The crystal lies 7 meV per atom above another structure of this formula, a measured one (COD 1536643) in space group Pnma."]}, "run_times": {"this_property": ["HSE06 single point with band energies (7 atoms, 32 k-points, bands at 3 k-points): 9 s on 16 vCPUs (AMD EPYC).", "r²SCAN single point with independent-particle optics (7 atoms, 5×5×5 k-mesh, 50 bands, k·p interpolation between the k-points): 26 s on 4 vCPUs (AMD EPYC).", "r²SCAN single point with independent-particle optics (7 atoms, 5×5×5 k-mesh, 1 k-point for the optics, 16 empty bands): 9 s on 4 vCPUs (AMD EPYC).", "Together these used 4.7 vCPU-minutes."]}}